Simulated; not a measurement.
{"formula": "WMoO6", "space_group": "Amm2", "property": "spontaneous polarisation and its reversal", "method": {"name": "r²SCAN, by the Berry phase along a path from a relaxed non-polar structure, at 0 K", "program": "The DFT code, with our own scripts for that structure, the path, the branch and the barrier", "known_error": "In our tests on 22 ferroelectric phases, the polarisation at 0 K was typically 28% from the one measured at finite temperature and usually too high, by half or more in all five with barriers under 5 meV per atom. At worst it was 6.6 times the measured one in SrBi₂Ta₂O₉ and 3.5 times in Sn₂P₂S₆, or 1.9 and 2.3 times other published values, which we took up only after seeing those misses. No measurement tests the barrier or the field."}, "notes": ["The polarisation by this route is the change from the reference, a non-polar structure halfway to the reversed crystal, on the one branch that the Berry phase follows over 6 points of a path from there to the crystal, which are interpolated and not relaxed. It is the charge that this route carries, and one that moves other atoms, or turns whole molecules, can give another size or the opposite sign.", "The reference was relaxed with its symmetry held, and is given with its own axes, origin and order of sites.", "The shifts of the crystal's sites run from the reference to the crystal, and are measured from the mean of the O atoms.", "The reference is the top of the path. Another route could be easier.", "The values leave out spin–orbit coupling.", "The remaining notes are on the crystal's structure and ground state.", "The gap in r²SCAN is typically 20 to 30% too narrow, by our tests."], "caution": "Some of these results are doubtful; see the notes after them.", "structure": {"cell": {"a": 7.364, "b": 5.512, "c": 5.559}, "sites": [["W", "2a", 0, 0, 0], ["Mo", "2b", 0.5, 0, 0.1482], ["O", "4c", 0.2509, 0, 0.0694], ["O", "4d", 0, 0.2455, 0.7965], ["O", "4e", 0.5, 0.2444, 0.3425]], "relaxed_in": "r²SCAN", "starting_structure": "a calculated one from the Materials Project"}, "values": {"spontaneous_polarisation_μC_per_cm2": null, "switching_barrier_upper_bound_meV_per_atom": 74.4, "polar_well_depth_upper_bound_meV_per_atom": 74.4, "ideal_switching_field_upper_bound_MV_per_cm": null, "polarisation_by_this_route_μC_per_cm2": 8.1, "its_components_along_the_axes_μC_per_cm2": {"c": 8.2}, "quanta_between_branches_μC_per_cm2": {"c": 78.9}, "shifts_along_the_polarisation_Å": {"W": -0.39, "Mo": 0.44, "O1": 0.0, "O2": -0.13, "O3": 0.13}, "reference_band_gap_eV": 0.19, "reference_energy_above_the_crystal_meV_per_atom": 74.4, "reference_structure": {"space_group": "P4/mmm", "cell": {"a": 3.793, "c": 7.587}, "sites": [["W", "1a", 0, 0, 0], ["Mo", "1b", 0, 0, 0.5], ["O", "2e", 0, 0.5, 0.5], ["O", "2f", 0, 0.5, 0], ["O", "2g", 0, 0, 0.2502]]}}, "ground_state": {"method": "r²SCAN", "program": "dft", "energy_above_hull_meV_per_atom": 7, "magnetic_order": "none"}, "notes_on_the_results": {"notes": ["The polarisation is given as this route's and not as the crystal's, since the route carries so little charge for its barrier that a field is unlikely to drive it.", "No switching field is given, since that needs a clear barrier, and a polarisation that is sizeable and grows steadily all along the path.", "The path has a gap at every point that was calculated."]}, "run_times": {"this_property": ["r²SCAN relaxation, 2 runs (8 atoms): 7 s (192 k-points, 3 steps) and 14 s (72 k-points, 8 steps) on 4 vCPUs (AMD EPYC).", "r²SCAN single point (8 atoms, 384 k-points): 4 s on 4 vCPUs (AMD EPYC).", "r²SCAN single point with band energies, 2 runs (8 atoms, 192 k-points): 4 s (bands at 31 k-points) and 6 s (bands at 121 k-points) on 4 vCPUs (AMD EPYC).", "r²SCAN single point with Berry-phase polarisation, 6 runs (8 atoms, 864 k-points): 20 to 34 s each on 4 vCPUs (AMD EPYC), summing to 3.1 min.", "Together these used 15 vCPU-minutes."]}}